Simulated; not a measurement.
{"formula": "BiRhO3", "space_group": "Pnma", "property": "point defect", "of": {"defect": "O vacancy", "site": ["O", "8d", 0.1865, 0.5428, 0.6723]}, "method": {"name": "HSE06 supercell at one k-point, with the atoms held where r²SCAN left them after a search in PBEsol, and corrected for its size", "program": "VASP 6.6.1, with our DFT code for the band gap and the permittivities, and pydefect 0.10.1 for the correction", "known_error": "Seven anion vacancies' levels were 0.5 eV from measured ones on average."}, "notes": ["The remaining notes are on the crystal's structure and ground state.", "A real form can lie above another if it is made at high pressure or temperature. DFT can also misrank two forms, as r²SCAN puts rutile above anatase, and hcp Co above bcc."], "caution": "Some of these results are doubtful; see the notes after them.", "values": {"host_band_gap_eV": 1.71, "stable_charges": [0, -1, -2], "transition_levels": [{"charges": "0/-1", "above_valence_band_eV": 0.72, "below_conduction_band_eV": 0.99}, {"charges": "-1/-2", "above_valence_band_eV": 1.67, "below_conduction_band_eV": 0.04}]}, "structure": {"cell": {"a": 5.853, "b": 7.756, "c": 5.361}, "sites": [["Bi", "4c", 0.0632, 0.25, 0.4846], ["Rh", "4a", 0, 0, 0], ["O", "4c", 0.4589, 0.25, 0.618], ["O", "8d", 0.1865, 0.5428, 0.6723]], "relaxed_in": "r²SCAN", "starting_structure": "a calculated one from the Materials Project"}, "ground_state": {"method": "r²SCAN", "program": "our DFT code", "energy_above_hull_meV_per_atom": 26, "magnetic_order": "none"}, "notes_on_the_results": {"notes": ["Charges from +2 to −2 were calculated, in a supercell of 80 atoms whose images lie 10.7 Å apart. There, at one mean-value k-point, away from Γ, VASP relaxed eleven defect structures with PBEsol, and then, with r²SCAN, the best at each charge that the defect held. A relaxation stops, often at its first step in the second functional, once it is predicted to gain under 4 meV more in the first or 8 meV in the second, and that gain is counted. One that runs out of steps may have up to 50 meV left. The size correction (after Kumagai and Oba) uses a static permittivity of 29 to over 200 by axis. Of two sites it is on the one that is lowest at a charge of +2, by 0.23 eV in PBEsol. Its other charges were started only there, and on another site its levels may differ.", "VASP then ran HSE06 on three of the defect's structures and on the perfect cell, with the atoms held. Those are the states that were stable in r²SCAN or might become so, and the hybrid hasn't tested any other charge. The valence-band top is the perfect cell's highest level, moved by r²SCAN's step from its k-point to the true top, and the gap of 1.7 eV is HSE06's by our DFT code. These values leave out spin–orbit coupling, which narrows the ground state's gap by 0.03 eV.", "As the Fermi level rises through the gap, the defect's charge goes from 0 to −1, then −2. (0/−1) lies 0.72 eV above the valence-band top and 0.99 eV below the conduction-band bottom. (−1/−2) lies 1.67 eV above the valence-band top and 0.04 eV below the conduction-band bottom. No positive state was found to be stable in the gap.", "Counting from the valence-band top, the study from r²SCAN's energies, in the same gap, has (0/−1) at 1.03 eV; (−1/−2) at 1.54 eV.", "At a charge of 0, its 2 nearest Rh (at first 2.09 Å away) move about 0.1 Å inwards, and its nearest Bi (at first 2.33 Å away) moves by under 0.05 Å on average. At a charge of −1, with one unpaired electron and 76% of the atoms' spin on two Rh, its 2 nearest Rh (at first 2.09 Å away) move about 0.2 Å inwards, and its nearest Bi (at first 2.33 Å away) moves by under 0.05 Å on average. At a charge of −2, its 2 nearest Rh (at first 2.09 Å away) move about 0.2 Å inwards, and its nearest Bi (at first 2.33 Å away) moves about 0.2 Å inwards.", "That near the conduction-band bottom, and at so high a charge, (−1/−2) may not lie in the gap at all, given the error of the correction for the cell's size.", "The remaining notes are on the crystal's structure and ground state.", "Another structure of this formula, one built by analogy with a form of CaRhO₃, in space group Cmcm, lies 25 meV per atom below the crystal.", "In our tests on compounds of Rh, Ir, Pd, Pt or Au with oxygen or a halogen, so narrow a gap in r²SCAN was typically 45 to 65% narrower than HSE06's, which may itself be too wide."]}, "run_times": {"this_property": ["Our DFT code, r²SCAN single point (20 atoms, 36 k-points): 10 s on 4 vCPUs (AMD EPYC).", "Our DFT code, HSE06 single point with band energies (20 atoms, 64 k-points, bands at 4 k-points): 2.7 min on 16 vCPUs (AMD EPYC).", "Our DFT code, r²SCAN single point with band energies (20 atoms, 90 k-points, bands at 4 k-points): 15 s on 4 vCPUs (AMD EPYC).", "Our DFT code, r²SCAN DFPT Γ-point phonons, permittivity and Born charges with their ground state (20 atoms, 96 k-points, further k-points of its own for the field's response): 1.7 min on 16 vCPUs (AMD EPYC).", "Our DFT code, r²SCAN DFPT Γ-point phonons with their ground state (20 atoms, 392 k-points): 3.8 min on 16 vCPUs (AMD EPYC).", "pydefect, finite-size charge corrections, 13 runs: 2 to 4 s each on 4 vCPUs (AMD EPYC), summing to 40 s.", "Its runs, timed or not, include those on the perfect crystal, and the semilocal search for the defect's structures."]}}